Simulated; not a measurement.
{"formula": "AgBiSCl2", "space_group": "Cmcm", "property": "point defect", "of": {"defect": "interstitial H"}, "method": {"name": "HSE06 supercell at one k-point, with the atoms held where r²SCAN left them after a search in PBEsol, and corrected for its size", "program": "VASP 6.6.1, with our DFT code for the band gap and the permittivities, and pydefect 0.10.1 for the correction"}, "notes": ["Only its likeliest places were calculated, so a lower one may have been missed. Only the nearest neighbours are listed, so longer bonds may be left out.", "The remaining notes are on the crystal's structure and ground state.", "r²SCAN puts Cu's and Ag's filled d levels too high, so such a compound's gap is typically 1 to 2 eV too narrow, and can close.", "With spin–orbit coupling a gap in r²SCAN is usually too narrow, so it needn't be nearer the real one than the gap without."], "caution": "Some of these results are doubtful; see the notes after them.", "structure": {"cell": {"a": 4.022, "b": 13.846, "c": 8.741}, "sites": [["Ag", "4a", 0, 0, 0], ["Bi", "4c", 0, 0.2911, 0.25], ["S", "4c", 0, 0.9186, 0.25], ["Cl", "8f", 0, 0.3427, 0.5614]], "relaxed_in": "r²SCAN", "starting_structure": "a measured one from the Crystallography Open Database"}, "values": {"host_band_gap_eV": 1.96, "stable_charges": null, "transition_levels": [{"charges": "+1/-1", "above_valence_band_eV": null, "below_conduction_band_eV": null}]}, "ground_state": {"method": "r²SCAN", "program": "our DFT code", "energy_above_hull_meV_per_atom": 0, "magnetic_order": "none"}, "notes_on_the_results": {"notes": ["Charges from +1 to −1 were calculated, in a supercell of 50 atoms whose images lie 11.3 Å apart. There, at one mean-value k-point, away from Γ, VASP relaxed twelve defect structures with PBEsol, and then, with r²SCAN, the best at each charge that the defect held. A relaxation stops, often at its first step in the second functional, once it is predicted to gain under 4 meV more in the first or 8 meV in the second, and that gain is counted. One that runs out of steps may have up to 50 meV left. The size correction (after Kumagai and Oba) uses a static permittivity taken as 14 to 166 by axis. In our DFT code's perturbation theory with r²SCAN a polar vibration is too near zero in frequency to fix the permittivity, and that vibration is taken as real and very soft.", "VASP then ran HSE06 on five of the defect's structures and on the perfect cell, with the atoms held. Those are the states that were stable in r²SCAN or might become so, and the hybrid hasn't tested any other charge. The valence-band top is the perfect cell's highest level, moved by r²SCAN's step from its k-point to the true top, and the gap of 2.0 eV is HSE06's by our DFT code. These values leave out spin–orbit coupling, which narrows the ground state's gap by 0.39 eV.", "As the Fermi level rises through the gap, the defect's charge seems to go from +1 to −1. (+1/−1) isn't settled: at a charge of 0, the study in r²SCAN, with self-interaction taken out, traps its electron, and the hybrid binds it less than that study does, and by under 0.6 eV if at all, on a structure from that study. Whatever that state's energy, the charges +1 and −1 cross 1.60 eV above the valence-band top and 0.36 eV below the conduction-band bottom, so the donor level is at least that deep. The charge of −1 may not be stable at all, since the state at a charge of 0 may lie lower.", "Counting from the valence-band top, the study from r²SCAN's energies, in the same gap, has (+1/0) at 1.45 eV; (0/−1) unsettled at 1.67 eV. That study's energy at a charge of 0 isn't plain r²SCAN's, whose self-interaction tends to spread a carrier. The trapped electron's energy is taken from its orbital, as calculated in the same structure without that carrier.", "At a charge of +1, it has 1 S at 1.36 Å. At a charge of −1, it has 1 S at 1.34 Å, and one S atom has moved 1.0 Å towards it.", "With self-interaction taken out, the study in r²SCAN traps an electron 0.51 eV from the conduction-band bottom, at a charge of 0. Methods can differ by half an eV or more on such a carrier, even on one structure.", "In r²SCAN the lowest state at a charge of −1 came from the proton's own structure, and lies 0.25 eV below the best from the other starting structures. From +1 to that state the H stays bonded to S, and one Bi–Cl bond lengthens from 2.70 to 3.33 Å.", "These further numbers aren't settled. A state at a charge of 0 isn't counted, since a carrier is bound less than in r²SCAN with its self-interaction taken out. If it is counted, then by HSE06's own states, at +1, 0 and −1, the metastable (+1/0) lies 0.27 eV below the conduction-band bottom."], "on_the_method": {"known_error": "This sort of defect wasn't checked systematically, but donors' levels deeper than 0.1 eV were 0.3 eV from measured ones on average, and anion vacancies' 0.5 eV."}}, "run_times": {"this_property": ["Our DFT code, r²SCAN single point, 2 runs (10 atoms): 8 s (40 k-points) and 18 s (162 k-points) on 4 vCPUs (AMD EPYC).", "Our DFT code, HSE06 single point with band energies (10 atoms, 81 k-points, bands at 2 k-points): 68 s on 16 vCPUs (AMD EPYC).", "Our DFT code, r²SCAN single point with band energies (10 atoms, 96 k-points, bands at 4 k-points): 12 s on 4 vCPUs (Intel Xeon).", "Our DFT code, r²SCAN DFPT Γ-point phonons, permittivity and Born charges with their ground state (10 atoms, 120 k-points, further k-points of its own for the field's response): 61 s on 16 vCPUs (AMD EPYC).", "Our DFT code, r²SCAN DFPT Γ-point phonons with their ground state (10 atoms, 400 k-points): 73 s on 16 vCPUs (AMD EPYC).", "pydefect, finite-size charge corrections, 20 runs: 2 to 3 s each on 4 vCPUs, summing to 47 s.", "Its runs, timed or not, include those on the perfect crystal, and the semilocal search for the defect's structures."]}}